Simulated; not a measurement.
{"formula": "C19H17NO2", "space_group": "P-1", "property": "relaxed structure and formation energy", "method": {"name": "r²SCAN+rVV10", "program": "dft", "known_error": "On molecular and organic crystals with hydrogen in our tests, none with a Hubbard U, it put 14 formation energies 0.1 eV per atom below their measured enthalpies, and made volumes 5% too small, on average. Its competing phases and elements may have used any of our builds. Put on one zero, their energies agreed within 0.13 meV per atom in nine of ten, but about one magnetic run in fifty ended in another state."}, "notes": ["The hull is built from a list of measured and predicted phases of these elements, in the same method. Most of those were relaxed by a learned potential and then loosely by DFT, which in a few left the potential's cell as it was.", "The formation energy leaves out zero-point energy, which matters with so much hydrogen.", "The cohesive energy is relative to free atoms, and not to free molecules.", "An organic compound can lie far above the hull and still keep, since its bonds change only over high barriers.", "The groups are judged by their atoms' distances, and leave out bonds to metals.", "A label such as C1 counts that element's sites, in the structure's order.", "The formation energy is relative to graphite, H₂ molecules, O₂ molecules and N₂ molecules.", "Our list of phases has no other structure of this formula, so none was compared.", "In a crystal of molecules, the gap in r²SCAN+rVV10 was typically 35 to 45% narrower than by G₀W₀ in our tests."], "structure": {"cell": {"a": 8.077, "b": 8.491, "c": 10.333, "alpha": 90.22, "beta": 99.93, "gamma": 104.36}, "sites": [["C", "2i", -0.0007, 0.4267, 0.2355], ["C", "2i", 0.0168, 0.5428, 0.3355], ["C", "2i", 0.062, 0.1573, 0.2795], ["C", "2i", 0.0942, 0.3545, 0.6773], ["C", "2i", 0.1257, 0.5867, 0.8775], ["C", "2i", 0.1841, 0.9584, 0.167], ["C", "2i", 0.2165, 0.084, 0.2871], ["C", "2i", 0.2198, 0.3667, 0.7899], ["C", "2i", 0.2129, 0.0754, 0.0549], ["C", "2i", 0.2349, 0.4821, 0.8899], ["C", "2i", 0.2516, 0.0162, 0.4237], ["C", "2i", 0.2853, 0.3684, 0.2347], ["C", "2i", 0.3493, 0.1485, 0.5254], ["C", "2i", 0.346, 0.8958, 0.1795], ["C", "2i", 0.3657, 0.225, 0.2554], ["C", "2i", 0.3993, 0.1629, 0.1206], ["C", "2i", 0.4762, 0.2701, 0.4977], ["C", "2i", 0.4739, 0.0177, 0.1525], ["C", "2i", 0.4732, 0.7247, 0.6358], ["H", "2i", 0.0606, 0.8676, 0.1579], ["H", "2i", 0.0835, 0.2653, 0.5991], ["H", "2i", 0.1157, 0.5511, 0.4226], ["H", "2i", 0.1373, 0.6774, 0.955], ["H", "2i", 0.1292, 0.9514, 0.4513], ["H", "2i", 0.1243, 0.1549, 0.0393], ["H", "2i", 0.2081, 0.0122, 0.9618], ["H", "2i", 0.3073, 0.2874, 0.7997], ["H", "2i", 0.3165, 0.1388, 0.6229], ["H", "2i", 0.3318, 0.4918, 0.9783], ["H", "2i", 0.3282, 0.9272, 0.4184], ["H", "2i", 0.3551, 0.7775, 0.2139], ["H", "2i", 0.3906, 0.8085, 0.6419], ["H", "2i", 0.3895, 0.9785, 0.8363], ["H", "2i", 0.3974, 0.6039, 0.654], ["H", "2i", 0.4731, 0.2584, 0.0681], ["H", "2i", 0.4521, 0.6368, 0.4271], ["O", "2i", 0.0831, 0.911, 0.7042], ["O", "2i", 0.3563, 0.5049, 0.2088], ["N", "2i", 0.1123, 0.3204, 0.25]], "relaxed_in": "r²SCAN+rVV10", "before_relaxation": {"source": "a measured one from the Crystallography Open Database", "space_group": "P-1", "cell": {"a": 8.206, "b": 8.581, "c": 10.584, "alpha": 90.79, "beta": 100.07, "gamma": 104.43}, "sites": [["C", "2i", 0.0008, 0.418, 0.2333], ["C", "2i", 0.0128, 0.5299, 0.3319], ["C", "2i", 0.0638, 0.1511, 0.2766], ["C", "2i", 0.0971, 0.3693, 0.6808], ["C", "2i", 0.1172, 0.5939, 0.8788], ["C", "2i", 0.1862, 0.9549, 0.1674], ["C", "2i", 0.2153, 0.0775, 0.2851], ["C", "2i", 0.2156, 0.38, 0.7931], ["C", "2i", 0.218, 0.0701, 0.0591], ["C", "2i", 0.2264, 0.4917, 0.8914], ["C", "2i", 0.2483, 0.0105, 0.4186], ["C", "2i", 0.2849, 0.36, 0.2369], ["C", "2i", 0.3391, 0.1433, 0.5195], ["C", "2i", 0.3453, 0.8922, 0.1814], ["C", "2i", 0.3637, 0.2185, 0.2573], ["C", "2i", 0.4009, 0.1579, 0.1272], ["C", "2i", 0.4648, 0.2634, 0.495], ["C", "2i", 0.4733, 0.0136, 0.1584], ["C", "2i", 0.4798, 0.7324, 0.6321], ["H", "2i", 0.0746, 0.871, 0.1515], ["H", "2i", 0.091, 0.2934, 0.6128], ["H", "2i", 0.0959, 0.5378, 0.4081], ["H", "2i", 0.1239, 0.6705, 0.9463], ["H", "2i", 0.1379, 0.9527, 0.4412], ["H", "2i", 0.1394, 0.1417, 0.047], ["H", "2i", 0.2155, 0.0135, 0.9764], ["H", "2i", 0.2899, 0.3102, 0.8027], ["H", "2i", 0.3063, 0.1414, 0.6014], ["H", "2i", 0.3086, 0.4989, 0.968], ["H", "2i", 0.3187, 0.9325, 0.4163], ["H", "2i", 0.3529, 0.7867, 0.2024], ["H", "2i", 0.4057, 0.8071, 0.6348], ["H", "2i", 0.4114, 0.99, 0.8389], ["H", "2i", 0.4121, 0.6223, 0.6433], ["H", "2i", 0.4673, 0.2419, 0.0781], ["H", "2i", 0.48, 0.6525, 0.4409], ["O", "2i", 0.0803, 0.9165, 0.7095], ["O", "2i", 0.3554, 0.496, 0.2135], ["N", "2i", 0.1141, 0.3131, 0.2491]]}}, "values": {"formation_energy_eV_per_atom": -0.09, "energy_above_hull_meV_per_atom": 196, "cohesive_energy_eV_per_atom": 5.13, "band_gap_eV": 3.66, "gap_is_direct": true, "least_direct_gap_eV": 3.66, "density_g_per_cm3": 1.43, "volume_Å3_per_atom": 8.66, "magnetic_order": "none", "covalent_groups_of_non_metals_per_formula_unit": {"C19H17NO2": 1}, "dimensions_of_bonding": 0, "is_polar": false, "nearest_neighbours_Å": {"C–H": 1.08, "C–O": 1.21, "C–C": 1.33, "C–N": 1.39}, "neighbours": {"C1": "2 C at 1.39 Å and 1 N at 1.43 Å", "C2, C4, C5, C8 and C10": "1 H at 1.08 to 1.09 Å and 2 C at 1.39 Å (C–C–C 119 to 120°)", "C3 and C12": "1 O at 1.21 Å, 1 N at 1.39 Å and 1 C at 1.51 to 1.52 Å", "C6 and C16": "1 H at 1.09 Å and 3 C at 1.51 to 1.58 Å", "C7 and C15": "4 C at 1.51 to 1.58 Å", "C9, C11 and C19": "2 H at 1.09 to 1.10 Å (107 to 109° apart) and 2 C at 1.50 to 1.54 Å (C–C–C 94 to 112°)", "C13, C14, C17 and C18": "1 H at 1.08 to 1.09 Å and 2 C (1 at 1.33 to 1.34 and 1 at 1.50 to 1.52 Å) (C–C–C 107 to 121°)", "H1, H2, H3, H4, H5, H6, H7, H8, H9, H10, H11, H12, H13, H14, H15, H16 and H17": "1 C at 1.08 to 1.10 Å", "O1 and O2": "1 C at 1.21 Å", "N": "3 C (2 at 1.39 and 1 at 1.43 Å)"}, "lowest_mixture_of_other_formulas": [{"formula": "C", "share_of_atoms": 0.423}, {"formula": "CH4", "space_group": "I-43m", "share_of_atoms": 0.321, "formation_energy_eV_per_atom": -0.258, "structure_is_from": "the Materials Project"}, {"formula": "NH3·H2O", "space_group": "Pbca", "share_of_atoms": 0.179, "formation_energy_eV_per_atom": -0.675}, {"formula": "H2O", "space_group": "R-3", "share_of_atoms": 0.077, "formation_energy_eV_per_atom": -1.067, "structure_is_from": "the Materials Project"}], "energy_above_that_mixture_meV_per_atom": 196}, "measured": ["Measured at 150 K: a = 8.206 Å, b = 8.581 Å, c = 10.584 Å, α = 90.79°, β = 100.07° and γ = 104.43° (Kotha and Aswar, Organic letters, 2016; COD 1555516). The relaxed volume is 4.8% smaller. In the measured cell, the relaxed fractional coordinates put every atom but H within 0.14 Å of its measured place, and every H within 0.28 Å. A measured place of H is often rough, above all where it was found with X-rays, which hardly see H and put it too near the atom that it is bonded to."], "notes_on_the_results": {"notes": ["DFT reaches this structure both by itself and after a learned potential has taken the relaxation's first steps. No distortion of lower symmetry was looked for, except any that an order of spins or orbitals brings, so the crystal may be unstable against one.", "The strongest bonds, judged by their lengths, form separate C₁₉H₁₇O₂N groups, and the shortest contact between those is H–H at 2.17 Å. Between atoms other than H it is C–O at 3.26 Å.", "No moments survive from a start with parallel spins.", "The band gap is direct, at the zone-boundary point k = (0.5, 0, 0). Here k is in the reciprocal axes of the conventional cell."]}, "run_times": {"relaxation_and_ground_state": ["The learned potential PET-MAD, first guess at the structure, which DFT may not use (78 atoms): 47 s on 4 vCPUs (AMD EPYC).", "r²SCAN+rVV10 single point, 2 runs (78 atoms, 18 k-points, spin-polarised): 14 to 19 s each on 16 vCPUs (AMD EPYC).", "r²SCAN+rVV10 relaxation, 3 runs (78 atoms): from 20 s (12 k-points, 13 steps) to 36 s (72 k-points, 2 steps) on 16 vCPUs (AMD EPYC), summing to 85 s.", "r²SCAN+rVV10 single point with band energies, 3 runs (78 atoms, 18 k-points): from 10 s (bands at 24 k-points) to 20 s (bands at 66 k-points) on 16 vCPUs (AMD EPYC), summing to 45 s.", "Together these used 47 vCPU-minutes."]}}